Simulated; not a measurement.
{"step": "NH2CH2CH2N* → NHCH2CH2N* + H*", "face": "NiAl(110)", "about": "Part of a network of reactions for the thermal atomic layer deposition of NiAl on itself. The slab was cut from the crystal at rev-vdW-DF2's lattice (a = 2.881 Å), and is 6.2 Å thick, with its lowest 50% of atoms held and Al and Ni outermost. In rev-vdW-DF2 it had the lowest surface energy of 8 endings of 5 low-index faces that aren't polar, each in its smallest cell, at chemical potentials midway between those of the film's equilibria with its two neighbouring solids. In rev-vdW-DF2's tests of this slab with Cl, CO and an adatom, a finer k-mesh than the energies' moved an energy of adsorption by up to 0.02 eV (1.2%), a wider cell (where the site was the same) by 0.01 eV (1.1%), and more held layers by 0.04 eV (2.9%), where the percentages are of those energies' mean size.", "method": "Plane-wave PAW DFT in our DFT code. rev-vdW-DF2 made the structures and vibrations, from starts that learned potentials proposed, and r²SCAN+rVV10, optB88-vdW and RPBE are single points on those structures. optB88-vdW is close kin to rev-vdW-DF2, so their agreement shows little, and RPBE has no dispersion, so it binds large fragments too weakly. A star marks what is adsorbed. Each fragment is alone in its cell on a clean face, where a film that grows is crowded and rough. Energies are electronic, with no zero-point energy unless they say so. The slab is Al32Ni32, with its lowest 32 atoms held, in a cell of 0.94 nm² by 22.5 Å, with a dipole correction. Its k-mesh is 2×2 shifted for structures and 3×3 for energies, which are extrapolated from a Gaussian smearing of 0.2 eV. Each energy had a search for lower electronic states. rev-vdW-DF2's also tested for a magnet, and the other methods have spin only where it found one. Wavenumbers are with the slab held still, so by the reduced mass the stretch of a bond to one of its atoms is too low, by up to about half where that atom is much the lighter. Reactants and products are each at their lowest found, and apart, from runs that aren't among those timed here. Atoms count as bonded within 1.22 times the sum of their covalent radii plus 0.1 Å, and hollows of different stacking aren't told apart.", "search": "The learned potential PET-MAD began 18 scans and 40 guesses with the bonds half made, and refined the lowest, which it also tried at 24 other places. Another learned potential climbed from 32 copies of the lowest tops. DFT tried 2 of the lowest paths, and a lower one may exist. Moves between sites and conformers are taken to be faster than the step. One calculator jumped between all these structures, which is the likely cause of any warning on its trajectory's energy.", "known_errors": ["Against 15 barriers of small molecules on Ru, Rh, Ir and NiAl, derived from measurements (three are those of functionals that match molecular beams, one of them RPBE), the mean absolute error was 0.41 eV (46% of the mean size) in rev-vdW-DF2, 0.50 (55%) in r²SCAN+rVV10, 0.35 (39%) in optB88-vdW and 0.16 (18%) in RPBE. On average rev-vdW-DF2 put the 7 from the gas 0.56 eV (77%) too low, the 5 splittings on the surface 0.29 eV (31%) too low and the 3 recombinations 0.28 eV (22%) too high. In rev-vdW-DF2, 29 differences between them of over 0.2 eV (0.87 on average) were 58% off, and 86% had the right sign. So rev-vdW-DF2 missed our pass mark (0.2 eV and 25%, with differences under 50% off and 85% right in sign). RPBE met it. Trends between faces are barely tested. No measured case had a halogen, a precursor or a large ligand, or was on Mo or a silicide.", "A random 162 steps were searched again on PET-MAD alone, about three times as hard and from another seed. In rev-vdW-DF2 its top was over 0.1 eV lower (about 14% of a typical barrier) in 24, and that much higher in 11. Only 10 of the lower ones were converged saddles that lead to the products, and those were at most 0.5 eV lower.", "As a test of the program alone, VASP made r²SCAN+rVV10 single points on the same structures for 1099 steps of smaller fragments without spin. Its barriers differed from our DFT code's by a mean 0.004 eV (0.6% of their mean size), and by at most 0.03."], "outcome": "The top is a saddle that was converged on DFT's forces, with a negative curvature along its mode. DFT relaxations from its two sides gave the structures before and after it. Those could stop at 0.05 eV/Å, so either may be a shelf and no true minimum.", "top_above_the_reactants_eV": {"rev-vdW-DF2": 1.07, "r²SCAN+rVV10": 1.13, "optB88-vdW": 1.07, "RPBE": 1.19, "range": "0.12 eV, 11% of their mean size (0.06 eV without RPBE)"}, "reaction_energy_eV": {"rev-vdW-DF2": 0.08, "r²SCAN+rVV10": -0.02, "optB88-vdW": 0.06, "RPBE": 0.24, "range": "0.26 eV, of values near zero (0.10 eV without RPBE)", "signs": "too near zero to tell"}, "rates": {"about": "By transition-state theory, at kT/h over the highest in free energy of the top and the two sides, with no tunnelling, diffusion or count of equivalent paths. Where two fragments meet, a constant is per site, and is to be multiplied by both coverages. The adsorbate's atoms vibrate harmonically on a rigid slab, with imaginary modes and those under 50 cm⁻¹ raised to that, which understates the entropy of what is loosely bound.", "°C": [200, 300, 400], "forward": {"rev-vdW-DF2_zero_point_change_to_the_top_eV": -0.25, "rev-vdW-DF2_prefactor_over_the_top_at_300_°C_per_s": "7.3e+12", "log10_rate_constant_per_s": {"rev-vdW-DF2": [4.0, 5.7, 6.8], "r²SCAN+rVV10": [3.4, 5.1, 6.3], "optB88-vdW": [4.1, 5.7, 6.8], "RPBE": [2.7, 4.6, 5.9], "range": [1.4, 1.1, 0.9], "range_without_RPBE": [0.7, 0.6, 0.5]}}, "backward": {"rev-vdW-DF2_zero_point_change_to_the_top_eV": -0.07, "rev-vdW-DF2_prefactor_over_the_top_at_300_°C_per_s": "1.9e+13", "log10_rate_constant_per_s": {"rev-vdW-DF2": [3.4, 5.2, 6.4], "r²SCAN+rVV10": [1.7, 3.8, 5.3], "optB88-vdW": [3.2, 5.1, 6.3], "RPBE": [3.8, 5.5, 6.8], "range": [2.1, 1.7, 1.5], "range_without_RPBE": [1.7, 1.4, 1.1]}}}, "in_rev-vdW-DF2": {"apart": {"NH2CH2CH2N*": "N to 2 Al and 2 Ni; N to 1 Al", "H*": "H to 1 Al and 2 Ni", "NHCH2CH2N*": "N to 2 Al and 1 Ni; N to 1 Al and 1 Ni"}, "along_the_path": {"before": {"eV_against_the_top_on_the_structures_mesh": -1.07, "parting_N8–H10_Å": 1.03, "bonded": "N to 2 Al and 2 Ni; N to 1 Al"}, "top": {"eV_against_the_top_on_the_structures_mesh": 0.0, "parting_N8–H10_Å": 1.7, "bonded": "N to 2 Al and 2 Ni; N to 1 Al; H to 1 Ni"}, "after": {"eV_against_the_top_on_the_structures_mesh": -0.46, "parting_N8–H10_Å": 3.36, "bonded": "N to 2 Al and 2 Ni; N to 1 Al; H to 1 Al and 2 Ni"}}, "at_the_top": {"bonds_to_the_slab_Å": {"N1–Al(s)": [1.95, 2.17], "N1–Ni(s)": [2.01, 2.01], "N8–Al(s)": [1.89], "H10–Ni(s)": [1.6]}, "own_bonds_Å": {"N1–C2": 1.49, "C2–C5": 1.54, "C5–N8": 1.46}, "bader_charge_e": -1.88, "bader_charges_e": {"N1": -1.55, "C2": 0.31, "C5": 0.34, "N8": -1.27}, "work_function_eV": {"clean": 4.89, "with_it": 4.15}, "d_band_centre_of_the_bonded_atoms_when_clean_eV": -1.53, "largest_move_of_a_slab_atom_Å": 0.32, "wavenumbers_cm-1": "512i 120 168 183 247 279 388 450 477 545 591 674 838 872 980 1012 1040 1137 1151 1203 1282 1296 1316 1418 1421 2855 2889 2937 2970 3447", "structure_Å": "N1 0.00 0.00 0.87; C2 -0.07 0.04 2.35; H3 0.55 0.88 2.71; H4 0.34 -0.90 2.78; C5 -1.52 0.21 2.82; H6 -1.56 0.48 3.89; H7 -2.03 -0.76 2.70; N8 -2.18 1.21 1.98; H9 -2.50 2.05 2.47; H10 -3.62 0.79 1.19; Al(s) 1.43 -1.01 0.02; Al(s) -1.64 1.23 0.17; Ni(s) -1.17 -1.28 -0.14; Ni(s) 0.84 1.55 -0.10; Ni(s) -4.36 1.25 -0.16"}}, "run_times": ["a search for a fragment's poses with the learned potential PET-MAD (74 atoms): 508 s on 16 vCPUs (Intel Xeon).", "a search for a step's saddles with the learned potential PET-MAD (74 atoms): 726 s on 16 vCPUs (AMD EPYC).", "rev-vdW-DF2 search for a saddle and its ends in our DFT code, with the learned potential PET-MAD choosing the steps (74 atoms): 384 s on 16 vCPUs (AMD EPYC).", "rev-vdW-DF2 relaxation of a slab in our DFT code (64 atoms): 23 s on 16 vCPUs (AMD EPYC).", "rev-vdW-DF2 single point on a slab in our DFT code, with a search for lower electronic states, 3 runs (64 to 74 atoms): 11 to 152 s each on 16 vCPUs (AMD EPYC).", "r²SCAN+rVV10 single point on a slab in our DFT code, with a search for lower electronic states, 2 runs (64 to 74 atoms): 71 to 149 s each on 16 vCPUs (AMD EPYC, Intel Xeon).", "optB88-vdW single point on a slab in our DFT code, with a search for lower electronic states, 2 runs (64 to 74 atoms): 18 to 72 s each on 16 vCPUs (AMD EPYC, Intel Xeon).", "RPBE single point on a slab in our DFT code, with a search for lower electronic states, 2 runs (64 to 74 atoms): 17 to 27 s each on 16 vCPUs (AMD EPYC).", "searches for saddles and their ends with a learned potential, and not DFT (74 atoms): 5 s on one shared H100.", "rev-vdW-DF2 force constants of an adsorbate by finite differences in our DFT code, 2 runs (74 atoms): 314 to 812 s each on 16 vCPUs (AMD EPYC, Intel Xeon)."]}